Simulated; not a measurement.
{"reaction": "[Ta(SO₄)(OH)₃(H₂O)₂] + HSO₄⁻ + H⁺ ⇌ [Ta(SO₄)₂(OH)(H₂O)₃] + H₂O", "what": "Exchange of hydroxide, oxide or water for HSO₄⁻, and a proton, to give Ta(V) with 2 × sulfate, at a net charge of 0", "ligand": {"name": "sulfate", "as_a_neutral_molecule": "H₂SO₄", "SMILES_without_its_movable_protons,_and_with_its_donors_numbered": "[O-:1]S([O-:2])(=[O:3])=[O:4]"}, "about": "An equilibrium in water at 25 °C and infinite dilution, of the sort that decides what wet etches, cleans and polishes dissolve and keep in solution. A complex here has one central atom, and is given in its lowest form found, with whatever number of bound waters that has. Ions and ligands are crossed to fill series, so many of these species would really precipitate, polymerise or react further, or form too slowly to be seen, and none of that is considered.", "series": ["Exchange of hydroxide, oxide or water for HSO₄⁻, and a proton, to give M(V) with 2 × sulfate, at a net charge of 0", "Exchange of hydroxide, oxide or water for L, with a charge of −1, and a proton, to give Ta(V) with 2 × L, at a net charge of 0", "Exchange of hydroxide, oxide or water for HSO₄⁻, and a proton, to give Ta(V) with n × sulfate, at a net charge of 0", "Exchange of hydroxide, oxide or water for HSO₄⁻, and a proton, to give Ta(V) with 2 × sulfate, at a net charge of q"], "method": {"solvent": "There are two models of the water, both inside a continuum. The fuller one gives each solute 12 explicit outer waters, beyond any that are bound to its centre. The other has no outer waters. The continuum has no hydrogen bonds, and hydrates small or highly charged ions too weakly, so without outer waters a reaction that neutralises charge is often too favourable by many powers of ten.", "structures": "The learned potential OrbMol-v2, with a cheap continuum and corrections from DFT, searched the number of bound waters, the donors, the protons' places, the shape and the conformation. The lowest forms were then relaxed in B3LYP-D4 by PySCF, in C-PCM water with SMD's radii, with def2-SVP on H to F, def2-TZVP on heavier atoms (less the main groups' f functions), and diffuse functions on N, chalcogens and halogens. They were ranked by their free energy in ωB97M-V, the main method, less 8 kJ/mol for each bound water, which is our estimate of its gain from outer waters. The lowest was given outer waters, as were any close second and any likely form with one or two more bound waters, which may last only among outer ones. The lowest of those was then taken, by that method and the potential's vibrations, or by DFT's own where those were in doubt. It's used in every method. The model with no outer waters uses the form from which that cluster was begun, which needn't be its own lowest. Except under its clusters, a species is described below as it is with no outer waters.", "outer_waters": "The learned potential searched about 250 arrangements of the outer waters on that form, and B3LYP-D4 relaxed the whole of the likeliest cluster in which the solute keeps its protons and ligands. Its vibrations are from one-sided differences of DFT's forces, less the potential's estimate of their anharmonic error. A solute X has the chemical potential of X(H₂O)₁₂, less that of (H₂O)₁₂ at a twelfth of the liquid's concentration. One minimum so stands for the liquid's many arrangements. Bound waters may come off as it relaxes, which leaves more than 12 outer ones, and those further ones are subtracted at water's own chemical potential. The solute's conformation isn't searched again among the waters, so it may keep an inner hydrogen bond that they would really open. A free ligand, or an ion with only water's ligands, usually has the mean of two or three independent searches. Any CCSD(T) value with outer waters is ωB97M-V's, plus what CCSD(T) changes in the reaction without them, in which each proton is for this counted as H₃O⁺ less H₂O. There is none if a species has another form among the waters.", "free_energies": "All methods share the terms for nuclear motion: a rigid rotor with B3LYP-D4's unscaled harmonic vibrations, from differences of its forces, with Grimme's free-rotor entropy for modes under about 100 cm⁻¹. Small imaginary wavenumbers, which waters' nearly free turns often give, count as real. The terms include the spin's multiplicity and the symmetry number, which for a complex and its clusters is that of its donors on the nearest ideal polyhedron, halved if it's chiral and its ligand isn't. A linear complex has the whole molecule's, if that is larger. Other forms, conformers and orbital degeneracy aren't counted. Solutes are at 1 mol/L, and water is the pure liquid.", "stand_ins": "So it searched again, with a closed-shell element standing in for the centre, for the outer waters of [Ta(SO₄)(OH)₃(H₂O)₂], and for the outer waters of [Ta(SO₄)₂(OH)(H₂O)₃]. DFT relaxed both results with the real element, and the second was taken if it was clearly lower or a new form.", "energies": "Final energies are single points by PySCF, in the def2-TZVPD basis with density fitting, in SMD's continuum of water at 25 °C, with SMD18's radii for Br and I and at least 2 Å for each metal. Elements past Kr have def2's scalar-relativistic core potentials, and there is no other relativity, no spin–orbit coupling and no counterpoise correction. The second continuum is C-PCM, with 1.2 times the van der Waals radii (1.32 Å for H, and at least 2.4 Å for metals) and no surface tensions. The values in a vacuum are on the same structures. There most ions with two or more negative charges don't bind their last electrons, which only the basis holds in. CCSD(T) is a composite estimate of its basis limit in a vacuum, with ωB97M-V's solvation energy added: Hartree–Fock in quadruple zeta, MP2's correlation extrapolated from triple and quadruple zeta (both by PySCF), and Psi4's DLPNO-CCSD(T) less its local MP2 in triple zeta, with its normal cut-offs, but for a tight one on pairs and looser ones on triples. The bases are jun-cc-pV(n+d)Z for H, B to F and Al to Cl, cc-pwCVnZ for the d block, and aug-cc-pwCVnZ less its highest diffuse shell for the heavier p block, with core potentials from Cu on. The d block's outer cores and the heavier p block's d shells are correlated, and other cores are frozen. On 14 small reactions of ours, the local approximation was 0.014 eV (0.6% of their mean size) from canonical CCSD(T) on average, and at most 0.04 eV (3%), and bound every complex a little too weakly. The local approximation can err more for a metal's oxo ions than for other species. On seven such reactions it was within 0.04 eV of canonical CCSD(T) for four, and off by 1.0, 2.2 and 2.3 powers of ten for the rest, the last being for HMnO₄'s pKa with no outer waters, which it puts at −2.0 against the canonical −4.3 (about 50% off).", "water": "With outer waters, a water molecule's chemical potential is the step from (H₂O)₁₂ to (H₂O)₁₃, by the means of about 16 searches of each. Without them, it's that of one molecule in the continuum, at 55.34 mol/L.", "protons": "With outer waters, the proton's chemical potential is calculated, as the step from (H₂O)₁₂ to H⁺(H₂O)₁₂. Without them it isn't calculated: its hydration free energy is −1112.5 kJ/mol, which Tissandier and colleagues derived from measurements (as given by Kelly, Cramer and Truhlar, J. Phys. Chem. B 111, 408).", "properties": "Charges, spins and Wiberg's bond orders are of ωB97M-V's orbitals in SMD, in intrinsic atomic orbitals that are built on the free atoms' Hartree–Fock orbitals. The frontier levels are that calculation's too, where the lowest empty one is often a diffuse state, and the dipole is about the centre of mass.", "tests": "Of 464 species that were searched again with twice the starts, 13 came out over 14 kJ/mol lower with outer waters, which is 2.5 powers of ten in a constant, and 13 as much higher. The largest fall was 25 kJ/mol. Of 925 searches of outer waters on ions that had several, 1 ended over 25 kJ/mol above their middle one, or the lower of two. Such a stray is left out, but wouldn't be noticed in a complex with a ligand, which nearly always has only one. In 189 reactions with no outer waters, ωB97M-V/def2-QZVPPD was 2.9 kJ/mol from the main method on average (4.2% of their free energies' mean size). In 189 reactions with no outer waters, ωB97M-V by Psi4 was 0.9 kJ/mol from the main method on average (1.3% of their free energies' mean size).", "runs": "The runs below include those on rival forms, whose warnings needn't apply to the forms that are used."}, "results": [{"model": "with 12 outer waters", "equation": "[Ta(SO₄)(OH)₃(H₂O)₂] + HSO₄⁻ + H⁺ ⇌ [Ta(SO₄)₂(OH)(H₂O)₃] + H₂O", "known_error": "We found too few measured constants of this sort to check it. As a rough guide, this is the check of our binding constants. Against 553 binding constants that were measured, or follow from measured constants, ωB97M-V's values with 12 outer waters were 2.5 powers of ten off on average (50% of their mean size), with a mean error of +1.8.", "scatter": "Independent searches of one solute's outer waters scatter by about 6 kJ/mol, which here is a standard deviation of about 1.5 in the value.", "log₁₀ K of exchange": {"ωB97M-V": -3.1, "PBE0-D3(BJ)": -6.5, "r²SCAN-D4": -5.6, "CCSD(T)": -1.1}, "agreement": "The 4 methods agree in sign, and span 5.4, or 174% of ωB97M-V's value. They share the structures and the model of the water, whose errors aren't in that spread."}, {"model": "with no outer waters", "equation": "[Ta(SO₄)(OH)₃(H₂O)₂] + HSO₄⁻ + H⁺ ⇌ [Ta(SO₄)₂(OH)(H₂O)₃] + H₂O", "known_error": "We found too few measured constants of this sort to check it. As a rough guide, this is the check of our binding constants. Against 553 binding constants that were measured, or follow from measured constants, ωB97M-V's values with no outer waters were 9.3 powers of ten off on average (185% of their mean size), with a mean error of +9.3.", "log₁₀ K of exchange": {"ωB97M-V": -10.4, "PBE0-D3(BJ)": -9.9, "r²SCAN-D4": -9.6, "LC-ωPBE-D3(BJ)": -8.6, "CCSD(T)": -6.7}, "agreement": "The 5 methods agree in sign, and span 3.7, or 36% of ωB97M-V's value. They share the structures and the model of the water, whose errors aren't in that spread.", "in_another_continuum": {"ωB97M-V in C-PCM": -11.8}}], "free_energy's_parts_kJ_per_mol": {"ωB97M-V energy in a vacuum": -1212.5, "ωB97M-V SMD solvation": 72.5, "the protons' cited hydration": 1112.5, "B3LYP-D4 nuclear motion, with spin and symmetry": 86.7, "total with no outer waters": 59.2, "ωB97M-V change to the model with outer waters": -41.6, "total with 12 outer waters": 17.5}, "species": [{"species": "[Ta(SO₄)(OH)₃(H₂O)₂]", "spin": "singlet", "coordination_number": 6, "shape": "distorted octahedral", "opposite_each_other": ["H₂O and OH", "H₂O and OH", "OH and sulfuryl O of SO₄"], "bonds_to_the_centre": [{"donor": "sulfuryl O of SO₄", "B3LYP-D4_lengths_Å": [2.008], "ωB97M-V_bond_orders": [0.67]}, {"donor": "OH", "B3LYP-D4_lengths_Å": [1.891, 1.896, 1.902], "ωB97M-V_bond_orders": [1.03, 1.01, 1.0]}, {"donor": "H₂O", "B3LYP-D4_lengths_Å": [2.209, 2.238], "ωB97M-V_bond_orders": [0.37, 0.33]}], "ωB97M-V_charges_e": {"Ta": 2.02, "SO₄": -1.36, "OH, on average": -0.32, "H₂O, on average": 0.15}, "most_positive_proton": {"on": "O", "ωB97M-V_charge_e": 0.445, "B3LYP-D4_bond_length_Å": 0.971}, "ωB97M-V_levels_eV": {"highest filled": -10.477, "lowest empty": 0.611}, "ωB97M-V_dipole_D": 18.19, "ωB97M-V_SMD_solvation_energy_kJ_per_mol": -225.3, "CCSD_T1_diagnostic": 0.018, "B3LYP-D4_zero_point_energy_kJ_per_mol": 275.9, "symmetry_number": 1, "searched": {"relaxations by the learned potential": 660, "constitutions ranked by DFT": 69, "forms that DFT began to relax": 12}, "other_forms": [{"form": "[Ta(SO₄)(OH)₃(H₂O)]", "spin": "singlet", "shape": "octahedral", "donors": {"sulfuryl O of SO₄": 2, "OH": 3, "H₂O": 1}, "free_energy_above_it_with_no_outer_waters_kJ_per_mol": {"ωB97M-V": 4.8, "PBE0-D3(BJ)": 8.1, "r²SCAN-D4": 10.2, "LC-ωPBE-D3(BJ)": 4.7}}], "its_clusters_with_outer_waters": [{"hydrogen_bonds_given_to_the_outer_waters": 5, "hydrogen_bonds_taken_from_them": 7, "ωB97M-V_charge_on_them_e": 0.17, "B3LYP-D4_bonds_to_the_centre_Å": {"sulfuryl O of SO₄": [2.042], "OH": [1.866, 1.869, 1.942], "H₂O": [2.213, 2.24]}, "ωB97M-V_chemical_potential_less_that_with_no_outer_waters_kJ_per_mol": -12.3}]}, {"species": "HSO₄⁻", "spin": "singlet", "the_ligands'_movable_protons_are_on": {"sulfuryl O": 1}, "most_positive_proton": {"on": "O", "ωB97M-V_charge_e": 0.426, "B3LYP-D4_bond_length_Å": 0.975}, "ωB97M-V_most_negative_donor's_charge_e": -1.05, "ωB97M-V_levels_eV": {"highest filled": -10.128, "lowest empty": 0.955}, "ωB97M-V_dipole_D": 4.09, "ωB97M-V_SMD_solvation_energy_kJ_per_mol": -285.1, "CCSD_T1_diagnostic": 0.0152, "B3LYP-D4_zero_point_energy_kJ_per_mol": 70.0, "symmetry_number": 1, "searched": {"relaxations by the learned potential": 176, "constitutions ranked by DFT": 1, "forms that DFT began to relax": 2}, "its_clusters_with_outer_waters": [{"hydrogen_bonds_given_to_the_outer_waters": 1, "hydrogen_bonds_taken_from_them": 7, "ωB97M-V_charge_on_them_e": -0.15, "ωB97M-V_chemical_potential_less_that_with_no_outer_waters_kJ_per_mol": 0.4}, {"hydrogen_bonds_given_to_the_outer_waters": 1, "hydrogen_bonds_taken_from_them": 5, "ωB97M-V_charge_on_them_e": -0.09, "ωB97M-V_chemical_potential_less_that_with_no_outer_waters_kJ_per_mol": -2.5}, {"hydrogen_bonds_given_to_the_outer_waters": 1, "hydrogen_bonds_taken_from_them": 6, "ωB97M-V_charge_on_them_e": -0.1, "ωB97M-V_chemical_potential_less_that_with_no_outer_waters_kJ_per_mol": -0.9}]}, {"species": "[Ta(SO₄)₂(OH)(H₂O)₃]", "spin": "singlet", "coordination_number": 8, "shape": "dodecahedral", "bonds_to_the_centre": [{"donor": "sulfuryl O of SO₄", "B3LYP-D4_lengths_Å": [2.071, 2.143, 2.143, 2.148], "ωB97M-V_bond_orders": [0.62, 0.5, 0.51, 0.51]}, {"donor": "OH", "B3LYP-D4_lengths_Å": [1.901], "ωB97M-V_bond_orders": [1.02]}, {"donor": "H₂O", "B3LYP-D4_lengths_Å": [2.184, 2.212, 2.212], "ωB97M-V_bond_orders": [0.41, 0.4, 0.39]}], "ωB97M-V_charges_e": {"Ta": 1.99, "SO₄, on average": -1.23, "H₂O, on average": 0.26, "OH": -0.3}, "most_positive_proton": {"on": "O", "ωB97M-V_charge_e": 0.458, "B3LYP-D4_bond_length_Å": 0.974}, "ωB97M-V_levels_eV": {"highest filled": -10.852, "lowest empty": 0.068}, "ωB97M-V_dipole_D": 29.68, "ωB97M-V_SMD_solvation_energy_kJ_per_mol": -407.1, "CCSD_T1_diagnostic": 0.0185, "B3LYP-D4_zero_point_energy_kJ_per_mol": 331.3, "symmetry_number": 0.5, "searched": {"relaxations by the learned potential": 308, "constitutions ranked by DFT": 26, "forms that DFT began to relax": 9}, "other_forms": [{"form": "[Ta(SO₄)₂(OH)(H₂O)₄]", "spin": "singlet", "shape": "pentagonal bipyramidal", "donors": {"sulfuryl O of SO₄": 2, "H₂O": 4, "OH": 1}, "free_energy_above_it_with_no_outer_waters_kJ_per_mol": {"ωB97M-V": 14.2, "PBE0-D3(BJ)": 2.2, "r²SCAN-D4": 5.1, "LC-ωPBE-D3(BJ)": 8.8}}, {"form": "[Ta(HSO₄)(SO₄)(OH)₂(H₂O)₂]", "spin": "singlet", "shape": "pentagonal bipyramidal", "donors": {"sulfuryl O of SO₄": 2, "sulfuryl O of HSO₄": 1, "OH": 2, "H₂O": 2}, "the_ligands'_movable_protons_are_on": {"sulfuryl O": 1}, "free_energy_above_it_with_no_outer_waters_kJ_per_mol": {"ωB97M-V": 7.5, "PBE0-D3(BJ)": 1.8, "r²SCAN-D4": 5.7, "LC-ωPBE-D3(BJ)": 5.8}}], "B3LYP-D4_harmonic_wavenumbers_cm⁻¹": "40 54 84 110 115 130 160 181 188 198 214 234 237 239 251 269 272 279 293 308 337 342 366 378 388 392 452 488 515 524 529 553 561 568 605 617 653 672 720 734 794 847 855 887 912 925 1157 1174 1272 1279 1556 1613 1640 3697 3701 3708 3772 3777 3789 3793", "B3LYP-D4_atoms_Å": "Ta 0.000 0.000 0.000; O 1.799 -0.929 -0.438; S 2.748 0.298 -0.604; O 1.653 1.334 -0.317; O 3.760 0.290 0.419; O 3.224 0.387 -1.960; O -0.048 -1.597 1.428; S 0.417 -0.848 2.695; O 0.547 0.525 2.004; O -0.621 -0.832 3.694; O 1.703 -1.326 3.138; O -0.565 -1.891 -0.998; O -0.537 0.594 -1.724; O -0.709 2.055 0.411; O -2.090 -0.169 0.610; H -0.519 -2.680 -0.427; H -1.429 -1.923 -1.447; H -1.071 0.162 -2.408; H -1.383 2.409 -0.195; H -0.989 2.257 1.322; H -2.480 -1.056 0.713; H -2.752 0.396 0.172", "forms_compared_with_outer_waters": {"about": "Each is from its own search, and as DFT left it. Their free energies are by ωB97M-V and the learned potential's vibrations, and are unsure by about 10 kJ/mol. ", "forms": [{"form": "[Ta(SO₄)₂(OH)(H₂O)₃]", "spin": "singlet", "shape": "dodecahedral", "donors": {"sulfuryl O of SO₄": 4, "H₂O": 3, "OH": 1}, "free_energy_kJ_per_mol": 0}, {"form": "[Ta(SO₄)₂(OH)(H₂O)₄]", "spin": "singlet", "shape": "pentagonal bipyramidal", "donors": {"sulfuryl O of SO₄": 2, "H₂O": 4, "OH": 1}, "free_energy_kJ_per_mol": 19}]}, "its_clusters_with_outer_waters": [{"hydrogen_bonds_given_to_the_outer_waters": 6, "hydrogen_bonds_taken_from_them": 2, "ωB97M-V_charge_on_them_e": 0.53, "B3LYP-D4_bonds_to_the_centre_Å": {"sulfuryl O of SO₄": [2.104, 2.151, 2.186, 2.21], "OH": [1.944], "H₂O": [2.069, 2.147, 2.162]}, "ωB97M-V_chemical_potential_less_that_with_no_outer_waters_kJ_per_mol": -56.9}], "the_first_cluster's_B3LYP-D4_atoms_Å": "Ta 0.000 0.000 0.000; O 2.007 -0.266 -0.573; S 2.419 1.181 -0.951; O 1.047 1.797 -0.673; O 3.424 1.678 -0.042; O 2.770 1.256 -2.349; O 0.760 -1.372 1.556; S 1.119 -0.346 2.629; O 0.664 0.891 1.841; O 0.308 -0.520 3.820; O 2.538 -0.312 2.887; O 0.021 -1.991 -0.843; O -0.805 0.235 -1.754; O -1.302 1.666 0.375; O -1.695 -0.845 0.834; H 0.413 -2.738 -0.310; H 0.428 -2.062 -1.765; H -1.254 -0.517 -2.172; H -2.147 1.704 -0.170; H -1.561 1.858 1.335; H -1.763 -1.814 1.164; H -2.641 -0.484 0.822; O -3.764 0.238 3.615; H -4.411 0.417 4.314; H -3.228 -0.537 3.922; O -2.091 -1.845 4.196; H -1.215 -1.408 4.104; H -2.092 -2.252 5.076; O -4.795 -2.959 0.855; H -5.519 -3.293 1.409; H -4.955 -3.342 -0.022; O -4.208 -0.237 0.976; H -4.549 -1.157 0.893; H -4.220 -0.033 1.943; O -2.063 2.229 2.810; H -2.663 1.525 3.159; H -1.296 2.227 3.402; O 1.246 -3.901 0.569; H 1.266 -3.332 1.360; H 0.763 -4.702 0.826; O -0.174 1.842 -3.890; H -0.451 1.364 -3.075; H -0.995 2.005 -4.378; O -2.149 -3.165 1.780; H -2.177 -2.872 2.721; H -3.091 -3.227 1.505; O 1.344 -0.215 -4.895; H 0.998 -0.463 -5.765; H 0.786 0.549 -4.602; O 1.141 -2.289 -3.184; H 0.710 -2.992 -3.693; H 1.208 -1.511 -3.804; O -3.637 1.737 -0.842; H -3.617 1.389 -1.746; H -4.020 1.015 -0.293; O 3.159 -3.478 -1.547; H 2.554 -3.028 -2.171; H 2.590 -3.680 -0.780"}], "run_times": ["a search by a learned potential (OrbMol-v2, with a cheap continuum), with single points by B3LYP-D4 in C-PCM water in PySCF (21 atoms): 339 s on 16 vCPUs (Intel Xeon).", "relaxation of the likeliest forms by B3LYP-D4 in C-PCM water, in PySCF, 3 runs (18 to 21 atoms): 346 to 554 s each on 8 vCPUs (AMD EPYC).", "a search by a learned potential (OrbMol-v2, with a cheap continuum), with single points and forces by B3LYP-D4 in C-PCM water in PySCF, 3 runs (21 to 28 atoms): 479 to 1,129 s each on 16 vCPUs (AMD EPYC).", "a search by a learned potential (OrbMol-v2, with a cheap continuum), with single points by B3LYP-D4 in C-PCM water in PySCF, 2 runs (3 to 6 atoms): 18 to 49 s each on 8 vCPUs (AMD EPYC).", "relaxation of the likeliest forms by B3LYP-D4 in C-PCM water, in PySCF, 2 runs (3 to 6 atoms): 17 to 54 s each on 4 vCPUs (AMD EPYC).", "vibrations by B3LYP-D4 in C-PCM water, in PySCF, 2 runs (3 to 6 atoms): 5 to 44 s each on 4 vCPUs (AMD EPYC).", "def2-TZVPD single points in PySCF, in four functionals in SMD water, and in ωB97M-V also in C-PCM and a vacuum, 9 runs (3 to 21 atoms): 11 to 892 s each on 4 vCPUs (AMD EPYC).", "vibrations by B3LYP-D4 in C-PCM water, in PySCF, 5 runs (15 to 25 atoms): 245 to 1,510 s each on 16 vCPUs (AMD EPYC, Intel Xeon).", "a search for forms with more bound waters by a learned potential (OrbMol-v2, with a cheap continuum), with single points by B3LYP-D4 in C-PCM water in PySCF (21 atoms): 73 s on 8 vCPUs (AMD EPYC).", "a search of outer waters by a learned potential (OrbMol-v2, with a cheap continuum), 6 runs (42 to 61 atoms): 442 to 1,635 s each on 32 vCPUs (AMD EPYC, Intel Xeon).", "relaxation with outer waters by B3LYP-D4 in C-PCM water, in PySCF, 5 runs (42 to 54 atoms): 547 to 1,206 s each on 16 vCPUs (AMD EPYC, Intel Xeon).", "a search of outer waters by a learned potential (OrbMol-v2, with a cheap continuum), with a closed-shell stand-in for the centre, 3 runs (54 to 61 atoms): 1,595 to 1,804 s each on 32 vCPUs (AMD EPYC).", "vibrations with outer waters by B3LYP-D4 in C-PCM water, in PySCF, 10 runs (42 to 58 atoms): 1,261 to 3,909 s each on 32 vCPUs (AMD EPYC, Intel Xeon).", "def2-TZVPD single points in PySCF, in three functionals in SMD water, 3 runs (54 to 61 atoms): 851 to 1,640 s each on 32 vCPUs (AMD EPYC, Intel Xeon).", "def2-TZVPD single points in PySCF, in three functionals in SMD water, 3 runs (42 atoms): 428 to 828 s each on 16 vCPUs (AMD EPYC).", "relaxation of the likeliest forms by B3LYP-D4 in C-PCM water, in PySCF (25 atoms): 1,571 s on 16 vCPUs (AMD EPYC).", "def2-TZVPD single points in PySCF, in four functionals in SMD water, and in ωB97M-V also in C-PCM and a vacuum, 4 runs (19 to 25 atoms): 582 to 895 s each on 8 vCPUs (AMD EPYC).", "relaxation with outer waters by B3LYP-D4 in C-PCM water, in PySCF, 4 runs (58 to 61 atoms): 1,008 to 2,403 s each on 32 vCPUs (AMD EPYC)."]}